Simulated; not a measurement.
{"formula": "Y6P3TeS2", "space_group": "C2/m", "property": "electric field gradients and quadrupole couplings", "method": {"name": "r²SCAN", "program": "dft", "known_error": "In our tests on 74 crystals, 83 quadrupole couplings of various elements lay typically 10% from the measured ones, and within 25% four times in five, though small ones can be far off."}, "notes": ["The gradients are for atoms at rest. Vzz is the tensor's principal value of largest size. A coupling is the size of eQVzz/h, for the isotope's tabulated quadrupole moment Q (Stone, IAEA, INDC(NDS)-0833, 2021). A site's number counts its element's sites in the structure's order.", "Spin–orbit coupling is left out, which can move the gradients at and beside Te. In our tests it moved some heavy elements' by next to nothing, and Bi's in Bi₂Se₃ by over half."], "caution": "Some of these results are doubtful; see the notes after them.", "values": {"sites": {"Y1": {"Vzz_1e21_V_per_m2": 0.57, "asymmetry": 0.82}, "Y2": {"Vzz_1e21_V_per_m2": -2.8, "asymmetry": 0.11}, "Y3": {"Vzz_1e21_V_per_m2": 2.93, "asymmetry": 0.13}, "P1": {"Vzz_1e21_V_per_m2": 1.51, "asymmetry": 0.13}, "P2": {"Vzz_1e21_V_per_m2": -0.82, "asymmetry": 0.81}, "Te": {"Vzz_1e21_V_per_m2": 2.25, "asymmetry": 0.08}, "S": {"Vzz_1e21_V_per_m2": -0.4, "asymmetry": 0.36, "Vzz_axis": "at 31° to its shortest bond (to Y)", "isotope": "33S", "quadrupole_coupling_size_MHz": 0.667, "highest_NQR_line_MHz": 0.341}}}, "structure": {"cell": {"a": 17.688, "b": 4.024, "c": 8.152, "beta": 104.03}, "sites": [["Y", "4i", 0.1647, 0, 0.0894], ["Y", "4i", 0.1763, 0, 0.5805], ["Y", "4i", 0.4986, 0, 0.7753], ["P", "2a", 0, 0, 0], ["P", "4i", 0.3352, 0, 0.6688], ["Te", "2c", 0, 0, 0.5], ["S", "4i", 0.3314, 0, 0.1646]], "relaxed_in": "r²SCAN", "starting_structure": "a calculated one from the Alexandria database"}, "ground_state": {"method": "r²SCAN", "program": "dft", "energy_above_hull_meV_per_atom": 39, "magnetic_order": "none"}, "notes_on_the_results": {"notes": ["At S, a coarser mesh of k-points changes the gradient by 8%.", "By Löwdin's projections, S's p orbital along the axis of Vzz holds 1.62 electrons, and the two across it 1.60 each on average. These counts move charge from anions to cations, so they compare only between sites with like neighbours, and to about 0.03 electron. In our tests an imbalance of under 0.2 electron followed the gradient poorly.", "At Y1, Y2, Y3, P1, P2 and Te, a coarser mesh of k-points may change the gradient by up to a quarter, or by 0.04 × 10²¹ V/m² where it is small.", "Where the asymmetry is near 1, Vzz's sign and axis say little."]}, "run_times": {"this_property": ["r²SCAN single point with electric field gradients, 2 runs (12 atoms): 10 s (288 k-points) and 24 s (756 k-points) on 16 vCPUs (AMD EPYC).", "r²SCAN single point (12 atoms, 288 k-points): 14 s on 16 vCPUs (AMD EPYC).", "Together these used 13 vCPU-minutes."]}}